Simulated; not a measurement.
{"formula": "Sc2SnTe", "space_group": "I4_1/amd", "property": "optical response and colour of a metal", "method": {"name": "r²SCAN+rVV10", "program": "dft", "known_error": "In our tests on 21 metals, its reflectance near 633 nm missed the measured one by 4 percentage points in the median, but by 19 to 28 in copper, TiN and AuAl₂, and in an earlier test by 38 in VN."}, "notes": ["The spectrum is that of independent particles, without local fields or spin–orbit coupling. The free electrons' damping isn't calculated, but taken as 0.1 eV. The transitions between bands are smeared by 0.1 eV, and their lifetimes, which would smooth peaks and dips, are left out.", "A reflectance is a flat surface's at normal incidence, and the colour is that of its mirror reflection in daylight. They and ε are means over polarisations. The film is free-standing and has that mean ε, and the sunlight is AM1.5G. The sphere is far smaller than the wavelength, and a value for a range is a mean over photon energy.", "The lowest plasmon is taken as the first energy at which ε₁ rises through zero with an ε₂ under 2, or under 5 if that zero is sharp. The strongest peak of energy loss can lie far higher. Over 8 eV ε₁ often grazes zero, so the plasmon can be many eV wide, and another zero could have counted. Its energy hasn't been tested against measurement."], "values": {"unscreened_plasma_energy_of_free_electrons_eV": 2.34, "polarisation_of_plasmon_and_onset": "none, as they are those of the mean ε", "lowest_plasmon_eV": 15.65, "interband_onset_eV": null, "reflectance_percent": {"450 nm": 43, "550 nm": 44, "633 nm": 44, "650 nm": 44}, "permittivity_at_633_nm": {"ε1": 5.0, "ε2": 15}, "interband_ε2": {"0.5 eV": 16, "0.75 eV": 19, "1 eV": 21, "1.25 eV": 21, "1.5 eV": 18, "2 eV": 14, "3 eV": 13, "5 eV": 6.9}, "colour_CIELAB": {"L*": 72, "a*": 0, "b*": 0, "C*": 0}, "sunlight_absorbed_by_an_opaque_piece_percent": 53, "daylight_through_a_10_nm_film_percent": 31, "width_of_hyperbolic_range_eV": 0.0, "absorption_of_a_small_sphere_in_water_um2_per_um3": {"400 to 700 nm": 15, "700 to 1350 nm": 5.8}, "mean_interband_ε2_from_800_to_2500_nm": 20}, "structure": {"origin_choice": 2, "cell": {"a": 5.866, "c": 11.772}, "sites": [["Sc", "8e", 0, 0.25, 0.1204], ["Sn", "4a", 0, 0.75, 0.125], ["Te", "4b", 0, 0.25, 0.375]], "relaxed_in": "r²SCAN+rVV10", "starting_structure": "a calculated one from the Alexandria database"}, "ground_state": {"method": "r²SCAN+rVV10", "program": "dft", "energy_above_hull_meV_per_atom": 36, "magnetic_order": "none"}, "notes_on_the_results": {"notes": ["The free electrons' plasma energy is 2.34 eV (2.3 across c and 2.4 along c). The mean ε₁ first rises through zero at 0.46 eV, but with an ε₂ of 20 that is too damped to count as a plasmon. The lowest zero that is sharp, or has little loss, is the plasmon at 15.65 eV.", "Up to 8 eV, the mean ε₂ of the transitions between bands has a local peak of 22 at 1.1 eV. It is already over 1 at 0.3 eV, the lowest energy that is looked at, so no onset is given. A clear window, in which it stays under 1 just above the plasmon, is looked for only where the plasmon lies under 5 eV.", "The absorption of a small sphere of it in water has no strong, clear peak between 0.5 and 5 eV, but rises to 52 μm² per μm³ by 5 eV. The sphere's plasmon needs ε₁ near −3.5 and a small ε₂.", "From 3.28 eV to 3.69 eV, ε₁ is negative for one polarisation and positive for another, and that is the widest of several such stretches. But to count as hyperbolic it has to be larger in size than ε₂ in both, and no such range is 0.05 eV wide. Within that stretch it comes nearest at 3.44 eV, where ε is −1.6 + 10i across c and 0.77 + 9.3i along c."]}, "run_times": {"this_property": ["r²SCAN+rVV10 single point with independent-particle optics (8 atoms, 288 k-points, 144-point k-mesh for the optics, 130 bands, k·p interpolation between the k-points): 75 s on 4 vCPUs (AMD EPYC)."]}}